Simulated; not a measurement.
{"formula": "Y12Ge5S28", "space_group": "P1", "property": "Bader charges", "method": {"name": "r²SCAN, with Bader's analysis of the density", "program": "our DFT code", "known_error": "In our tests on over 100 crystals, our DFT code's and VASP's mean charges of an element differed by 0.01 e in the median, and by about 0.3 e at most, in perchlorates, where our DFT code's match a calculation with all the electrons."}, "notes": ["Sites are numbered by element in the order of the structure's list, and are given only where an element's atoms differ by 0.05 e or more.", "A Bader charge is not an oxidation state: in a salt it's usually smaller, and in an alloy it also counts how the atoms share the space.", "Our own script averages the atoms' charges, and gives any maximum of the density on a bond between two like atoms of a non-metal or metalloid to those atoms.", "The remaining notes are on the crystal's structure and ground state.", "The gap in r²SCAN is typically 20 to 30% too narrow, by our tests."], "structure": {"cell": {"a": 9.775, "b": 11.385, "c": 11.401, "alpha": 62, "beta": 64.61, "gamma": 64.59}, "sites": [["Y", "1a", 0, 0, 0], ["Y", "1a", 0.0026, 0.4674, 0.5137], ["Y", "1a", 0.0721, 0.7038, 0.7107], ["Y", "1a", 0.0826, 0.1915, 0.2282], ["Y", "1a", 0.3536, 0.6536, 0.2114], ["Y", "1a", 0.3556, 0.173, 0.6713], ["Y", "1a", 0.4336, 0.8936, 0.3876], ["Y", "1a", 0.4448, 0.3501, 0.9145], ["Y", "1a", 0.5632, 0.2307, 0.2699], ["Y", "1a", 0.586, 0.7404, 0.7443], ["Y", "1a", 0.853, 0.6101, 0.1669], ["Y", "1a", 0.8668, 0.1335, 0.6317], ["Ge", "1a", 0.2201, 0.6429, 0.9899], ["Ge", "1a", 0.5504, 0.511, 0.4648], ["Ge", "1a", 0.5543, 0.0003, 0.9526], ["Ge", "1a", 0.8844, 0.4297, 0.8724], ["Ge", "1a", 0.8852, 0.9281, 0.3689], ["S", "1a", 0.0633, 0.162, 0.7281], ["S", "1a", 0.0681, 0.6525, 0.2273], ["S", "1a", 0.1159, 0.9552, 0.5238], ["S", "1a", 0.1206, 0.4372, 0.7224], ["S", "1a", 0.1205, 0.4542, 0.0281], ["S", "1a", 0.1226, 0.9347, 0.2183], ["S", "1a", 0.316, 0.1494, 0.9432], ["S", "1a", 0.3168, 0.6687, 0.46], ["S", "1a", 0.317, 0.8234, 0.9462], ["S", "1a", 0.3186, 0.3683, 0.4267], ["S", "1a", 0.3552, 0.635, 0.764], ["S", "1a", 0.3798, 0.1571, 0.2074], ["S", "1a", 0.4639, 0.4817, 0.0563], ["S", "1a", 0.4752, 0.9806, 0.5473], ["S", "1a", 0.5492, 0.3223, 0.6481], ["S", "1a", 0.5536, 0.8174, 0.1433], ["S", "1a", 0.637, 0.4696, 0.2678], ["S", "1a", 0.6479, 0.9665, 0.753], ["S", "1a", 0.6874, 0.6416, 0.4335], ["S", "1a", 0.7092, 0.1202, 0.9137], ["S", "1a", 0.7373, 0.4595, 0.751], ["S", "1a", 0.7443, 0.9628, 0.2402], ["S", "1a", 0.791, 0.6285, 0.9094], ["S", "1a", 0.792, 0.1248, 0.4096], ["S", "1a", 0.8785, 0.2483, 0.0647], ["S", "1a", 0.8921, 0.7352, 0.5506], ["S", "1a", 0.9534, 0.34, 0.3972], ["S", "1a", 0.9863, 0.8033, 0.9277]], "relaxed_in": "r²SCAN", "starting_structure": "a calculated one from the Alexandria database"}, "values": {"mean_charges_e": {"Y": 2.05, "Ge": 1.43, "S": -1.14}, "charges_of_unlike_sites_e": {"Ge1": 1.38, "Ge2": 1.44, "Ge3": 1.44, "Ge4": 1.44, "Ge5": 1.44, "S1": -1.31, "S2": -1.17, "S3": -1.31, "S4": -1.05, "S5": -1.18, "S6": -1.07, "S7": -1.05, "S8": -1.07, "S9": -1.14, "S10": -1.3, "S11": -1.13, "S12": -1.32, "S13": -1.16, "S14": -1.32, "S15": -1.07, "S16": -1.08, "S17": -1.05, "S18": -1.06, "S19": -1.05, "S20": -1.07, "S21": -1.06, "S22": -1.06, "S23": -1.06, "S24": -1.05, "S25": -1.07, "S26": -1.08, "S27": -1.31, "S28": -1.13}, "mean_basin_volumes_Å3": {"Y": 14.6, "Ge": 11.6, "S": 26.3}}, "ground_state": {"method": "r²SCAN", "program": "our DFT code", "energy_above_hull_meV_per_atom": 14, "magnetic_order": "none"}, "run_times": {"this_property": ["Our DFT code, r²SCAN single point with Bader charges (45 atoms, 48 k-points): 1.7 min on 16 vCPUs (AMD EPYC)."]}}